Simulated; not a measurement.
{"formula": "Sc2FeAuC", "space_group": "P4/mmm", "property": "altermagnetism and spin splitting", "method": {"name": "r²SCAN", "program": "dft", "known_error": "Its classing of a given order agreed with a second analysis for all 137 antiferromagnets in our tests, so it is as sure as the calculated order and structure."}, "notes": ["In the calculated order, spins are opposed in all of the Fe–Fe pairs at 3.70 Å and in none at 4.58 Å. The real crystal's pattern can be another.", "The values leave out spin–orbit coupling.", "The remaining notes are on the crystal's structure and ground state.", "r²SCAN can give a metal moments that are too large, or that the real one lacks, and can choose the wrong order."], "structure": {"cell": {"a": 4.583, "c": 3.702}, "sites": [["Sc", "2e", 0, 0.5, 0.5], ["Fe", "1a", 0, 0, 0], ["Au", "1c", 0.5, 0.5, 0], ["C", "1b", 0, 0, 0.5]], "relaxed_in": "r²SCAN", "starting_structure": "a calculated one from the Open Quantum Materials Database"}, "values": {"is_altermagnet": false, "largest_spin_moment_within_a_sphere_μB": 2.01}, "ground_state": {"method": "r²SCAN", "program": "dft", "energy_above_hull_meV_per_atom": 0, "magnetic_order": "antiferromagnetic"}, "notes_on_the_results": {"notes": ["It isn't an altermagnet, since a translation takes one spin's atoms to the other's, which makes the two spins' bands the same at every k-point. None of the orders that were searched is one."]}}